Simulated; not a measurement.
{"formula": "MgZnTeSe", "space_group": "R3m", "property": "point defect", "of": {"defect": "Mg vacancy"}, "method": {"name": "r²SCAN+rVV10 supercell at one k-point, searched from several starting structures in PBEsol, corrected for its size, and set against HSE06's band edges", "program": "VASP 6.6.1, with our DFT code for the band edges and the permittivity, and pydefect 0.10.1 for the correction", "known_error": "This sort of defect wasn't checked systematically, but donors' levels deeper than 0.1 eV were 0.4 eV from measured ones on average, and anion vacancies' 0.6 eV, and localised holes were up to 0.8 eV too deep; formation energies were 0.5 eV off for Schottky and Frenkel pairs, nearly all in halides, and a like calculation of neutral oxygen vacancies was 0.8 eV off."}, "notes": ["Charges from +4 to −2 were calculated, in a supercell of 48 atoms whose images lie 11.3 Å apart. There, at one mean-value k-point, away from Γ, VASP relaxed 26 defect structures with PBEsol, and then, with r²SCAN+rVV10, the best at each charge that the defect held. A relaxation stops, often at its first step in the second functional, once it is predicted to gain under 4 meV more in the first or 8 meV in the second, and that gain is counted. One that runs out of steps may have up to 50 meV left. The size correction (after Kumagai and Oba) uses a static permittivity of 8.4.", "At a charge of 0 or above, the vacancy's holes can bond the anions around it in many ways. So further starting structures brought those anions together, or moved one towards the empty site. The most promising new structures, if any, were also relaxed in r²SCAN+rVV10, and count where it finds them clearly lower. A still lower one isn't ruled out.", "The remaining notes are on the crystal's structure and ground state.", "The gap in r²SCAN+rVV10 is typically 20 to 30% too narrow, by our tests.", "With spin–orbit coupling a gap in r²SCAN+rVV10 is usually too narrow, so it needn't be nearer the real one than the gap without."], "caution": "Some of these results are doubtful; see the notes after them.", "structure": {"cell": {"a": 4.263, "c": 20.817}, "sites": [["Mg", "3a", 0, 0, 0], ["Zn", "3a", 0, 0, 0.4881], ["Te", "3a", 0, 0, 0.8654], ["Se", "3a", 0, 0, 0.37]], "relaxed_in": "r²SCAN+rVV10", "starting_structure": "a calculated one, made by putting other elements into a structure from the Materials Project or the Crystallography Open Database and relaxing it with the learned potential PET-OMat"}, "values": {"host_band_gap_eV": 2.54, "stable_charges": [0, -1, -2], "further_charges_may_be_stable": true, "transition_levels": [{"charges": "0/-1", "above_valence_band_eV": null, "below_conduction_band_eV": null}, {"charges": "-1/-2", "above_valence_band_eV": 0.92, "below_conduction_band_eV": 1.62, "kind": "hole localised at the defect"}], "formation_energy_with_fermi_level_at_valence_band_top_eV": {"+2": 2.38, "0": null, "-1": 2.42, "-2": 3.34}, "formation_energy_with_fermi_level_in_mid_gap_eV": 0.81, "growth_for_these_energies": {"favours_the_defect": "most", "chemical_potentials_from_elements_at_0_K_eV": {"Mg": -2.36}, "in_equilibrium_with": ["the phases into which the crystal would decompose, in its place", "elemental Te", "solid MgSe from the Materials Project", "solid ZnTe from the Materials Project", "solid ZnSe from the Materials Project"]}, "opposite_growth": {"chemical_potentials_from_elements_at_0_K_eV": {"Mg": -0.99}, "in_equilibrium_with": ["the phases into which the crystal would decompose, in its place", "elemental Zn", "solid ZnTe from the Materials Project", "solid MgTe from the Materials Project"], "adds_to_formation_energy_eV": 1.37}, "unpaired_electrons": {"-1": 1, "-2": 0}, "capture_of_a_carrier": {"charge_before": -1, "captures": "electron", "zero_phonon_line_eV": 1.62, "relaxation_energy_eV": 0.47, "mean_phonon_energy_meV": 17, "huang_rhys_factor": 28.4, "classical_barrier_to_nonradiative_capture_eV": 0.7, "emission_peak_if_radiative_eV": 1.15, "emission_width_at_300_K_eV": 0.37}}, "ground_state": {"method": "r²SCAN+rVV10", "program": "our DFT code", "energy_above_hull_meV_per_atom": 38, "magnetic_order": "none"}, "notes_on_the_results": {"notes": ["Aligned by the mean electrostatic potential, HSE06's valence-band top lies 0.27 eV below r²SCAN+rVV10's, and its conduction-band bottom 0.10 eV above r²SCAN+rVV10's, whose gap is 2.16 eV with the supercell's settings. These values leave out spin–orbit coupling, which narrows the ground state's gap by 0.25 eV. Unless it is said below, a deep level stays put while those edges move, so its depth changes by that edge's shift.", "The level (0/−1) isn't given: a further hole may well be held like the one before it, but this method can't show how deeply. At the level (−1/−2) the hole is localised on a single Te (one with 3 Zn neighbours). Its energy is taken from the orbital that it empties, in the distorted cell with that orbital filled, since r²SCAN would spread it out, and moves with the valence-band top from r²SCAN to HSE06. It isn't known whether the defect can turn positive.", "At a charge of −2, its 3 nearest Se (at first 2.58 Å away) move about 0.1 Å inwards, and its nearest Te (at first 2.80 Å away) moves about 0.15 Å inwards. At a charge of −1 the defect has the localised hole. 61% of its orbital is on one Te. The Te's 3 bonds to Zn, of 2.58 Å, lengthen by 0.08 Å. The Te moves 0.33 Å relative to those neighbours.", "At a charge of +2 it or the atoms near it can rearrange, but the best such structure that was found misses being stable by 0.07 eV where it comes nearest: one Te atom nearby moves 3.3 Å, into the empty site, and then has 3 Se at 2.73 to 2.76 Å.", "These energies put the crystal 38 meV per atom above its competing phases of other formulas, so it is taken as level with them, which narrows the chemical potentials' range or fixes them.", "At a charge of −1 the defect can capture an electron from the conduction-band bottom, which frees 1.62 eV. The atoms then move, by 5.0 amu^½ Å in mass-weighted distance, and give 0.47 eV to phonons, so the emission peaks at 1.15 eV. Of that relaxation, 0.15 eV is the correction for the cell's size, mostly for the ions' polarisation beyond it. The motion and its forces are only those within the cell. By the forces that set off that motion, the phonons' mean energy is 17 meV, and so the Huang–Rhys factor is 28. That makes the band 0.21 eV wide at half its height in the cold, and 0.37 eV at 300 K. The two states' parabolas cross 0.70 eV up, which is the classical barrier to capture without light. Any error in HSE06's gap passes into these energies. Stiff modes rule the phonons' mean energy, so the Huang–Rhys factor is a lower bound. In our tests in GaN, this method's emission peaks were 0.15 to 0.9 eV too low.", "These further numbers aren't settled. By r²SCAN+rVV10's own states, at +4, +3, +2, +1, 0 and −2, without the trapped one, (+2/0) lies 0.20 eV above the valence-band top, and (0/−2) lies 0.28 eV above the valence-band top.", "These numbers aren't settled, and are only for information. With the Fermi level at the valence-band top, the formation energy came out at 2.31 eV or less at a charge of 0. A bound isn't a run's energy, but that of the next charge with a weakly bound carrier added.", "With the Fermi level at the valence-band top, the formation energy is 3.13 eV at a charge of +1. By these runs that charge is never stable, and in a larger cell the defect may not keep it.", "With the Fermi level less than 0.86 eV below the conduction-band bottom its energy is below zero, so it would form until it had pushed the Fermi level back.", "Only the nearest neighbours are listed, so longer bonds may be left out. HSE06 often makes so wide a gap too narrow, by a few tenths of an eV or, in the widest, by over 2 eV, so levels may lie further from one edge or both than is given, and one just inside the true gap may be missed. The edges' error also passes into the formation energies of charged states, and of those with a shallow or localised carrier."]}, "run_times": {"this_property": ["Our DFT code, r²SCAN single point, 2 runs (4 atoms): 8 s (108 k-points) and 24 s (392 k-points) on 4 vCPUs.", "Our DFT code, r²SCAN single point with band energies, 2 runs (4 atoms, 108 k-points): 4 s (bands at 3 k-points) and 12 s (bands at 68 k-points) on 4 vCPUs (Intel Xeon).", "Our DFT code, HSE06 single point (4 atoms, 108 k-points): 14 s on 16 vCPUs (AMD EPYC).", "Our DFT code, r²SCAN single point with band energies (4 atoms, 196 k-points, bands at 4 k-points): 7 s on 4 vCPUs (AMD EPYC).", "Our DFT code, r²SCAN DFPT Γ-point phonons, permittivity and Born charges with their ground state (4 atoms, 196 k-points, further k-points of its own for the field's response): 57 s on 4 vCPUs (AMD EPYC).", "pydefect, finite-size charge corrections, 32 runs: 2 to 4 s each on 4 vCPUs, summing to 88 s.", "Its runs, timed or not, include those on the perfect crystal, and any on an element, but not those behind its hull of competing phases."]}}